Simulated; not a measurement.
{"formula": "RbBr", "space_group": "Fm-3m", "property": "the gap in a hybrid whose exact exchange follows the crystal's screening at every distance", "method": {"name": "a range-separated dielectric-dependent hybrid, starting from the crystal as relaxed in r²SCAN+rVV10", "program": "dft", "run_in": "DD-RSH-CAM with spin–orbit coupling", "in_general": "DD-RSH-CAM (Chen et al., 2018, Phys. Rev. Materials 2, 073803) has full exact exchange at short range, and at long range a share 1/ε∞, by r²SCAN. Elements beyond Ni bring spin–orbit coupling, except beside some lanthanides. Zero-point motion is omitted. On 37 semiconductors without O or Cu, at measured cells, its mean error was 0.16 eV, and plain HSE06's 0.22. Many oxides' gaps are 0.5 to 1 eV too wide. The DFT code gives the permittivity, the screening and the levels. Our own scripts fit the range, and find the band edges, taking levels between the k-mesh's points from a like hybrid of shorter range."}, "notes": ["The share at long range is the inverse of the electronic permittivity, which by perturbation theory in r²SCAN is 2.45."], "values": {"band_gap_by_DD-RSH-CAM_in_eV": 7.63, "excess_of_the_least_direct_gap_over_the_band_gap_by_DD-RSH-CAM_in_eV": 0, "electronic_permittivity_by_r²SCAN": 2.45, "inverse_range_of_the_screening_in_Å⁻¹": 1.18}, "structure": {"cell": {"a": 6.847}, "sites": [["Rb", "4a", 0, 0, 0], ["Br", "4b", 0.5, 0.5, 0.5]], "relaxed_in": "r²SCAN+rVV10", "starting_structure": "a measured one from the Crystallography Open Database"}, "notes_on_the_results": {"notes": ["The DFT code calculated the crystal as relaxed in r²SCAN+rVV10, with no atom moved, and made its orbitals self-consistent in the dielectric-dependent hybrid DD-RSH-CAM. Here its share of exact exchange falls from 100% at short range to 40.9% at long range, and the rest is PBE's. The share is half way down when two electrons are 0.40 Å apart.", "The inverse range, μ = 1.18 Å⁻¹, is fitted to the screening, as calculated at 330 wavevectors in the random-phase approximation on r²SCAN's bands.", "Band gap in DD-RSH-CAM, with spin–orbit coupling: 7.63 eV, direct, at Γ. Without the coupling the band gap is 7.81 eV."]}, "run_times": {"this_calculation": ["r²SCAN DFPT permittivity and Born charges with their ground state (2 atoms, 5×5×5 k-mesh, 6×6×6 k-mesh for the field's response in a reduced basis): 17 s on 4 vCPUs (Intel Xeon).", "RPA@r²SCAN dielectric matrix at one q-point with its ground state (2 atoms, 2×2×2 k-mesh, 720 empty bands, 150 eV screening cutoff): 5 s on 4 vCPUs (Intel Xeon).", "DD-RSH-CAM single point (2 atoms, 4×4×4 k-mesh): 4 s on 16 vCPUs (Intel Xeon).", "r²SCAN+SOC single point with band energies (2 atoms, 4×4×4 k-mesh, with a search for the band edges over many further k-points): 5 s on 4 vCPUs (Intel Xeon).", "DD-RSH-CAM+SOC single point (2 atoms, 4×4×4 k-mesh): 10 s on 16 vCPUs (Intel Xeon).", "Together these used 5.5 vCPU-minutes."]}}